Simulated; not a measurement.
{"formula": "NbAt4", "space_group": "C2/m", "property": "relaxed structure and formation energy", "method": {"name": "r²SCAN+rVV10", "program": "our DFT code", "known_error": "On crystals of molecules or chains in our tests, it missed measured formation enthalpies by 0.07 eV per atom and volumes by 3% on average."}, "notes": ["A learned potential took the relaxation's first steps, and DFT finished it. No distortion of lower symmetry was looked for, except any that an order of spins or orbitals brings, so the crystal may be unstable against one.", "The values with spin–orbit coupling rest on a further run, with no atom moved. All the others leave it out. In our tests on six compounds, our DFT code and VASP differed by 0.01 eV per atom on average in the coupling's effect on the formation energy. The states at the Fermi level that it has with the coupling are averaged over about 0.1 eV.", "The hull is built from a list of measured and predicted phases of these elements, in the same method. Most of those were relaxed by a learned potential and then loosely by DFT, which in a few left the potential's cell as it was.", "A label such as At1 counts that element's sites, in the structure's order.", "Nearly all the compounds of At from which the hull is built are copies of like elements' compounds, so a missing competing phase is likelier than usual.", "Spin–orbit coupling, left out unless a result names it, is strong in At. In our r²SCAN tests it raised four astatides' formation energies by 0.2 eV per At atom, lowered KAtF₄'s by as much, and narrowed the astatides' gaps by up to 0.9 eV.", "Astatine has no stable isotope, so this crystal is radioactive.", "With spin–orbit coupling a gap in r²SCAN+rVV10 is usually too narrow, so it needn't be nearer the real one than the gap without."], "caution": "Some of these results are doubtful; see the notes after them.", "values": {"formation_energy_eV_per_atom": -0.314, "energy_above_hull_meV_per_atom": 0, "band_gap_eV": 0.18, "gap_is_direct": false, "least_direct_gap_eV": 0.2, "density_g_per_cm3": 7.98, "volume_Å3_per_atom": 38.83, "magnetic_order": "none", "formation_energy_with_spin_orbit_eV_per_atom": -0.217, "band_gap_with_spin_orbit_eV": 0.0, "states_at_fermi_level_with_spin_orbit_per_eV_per_atom": 0.56, "dimensions_of_bonding": 1, "is_polar": false, "nearest_neighbours_Å": {"Nb–At": 2.82}, "neighbours": {"Nb": "6 At (2 at 2.82, 2 at 2.84 and 2 at 3.04 Å) and 1 Nb at 3.31 Å [NbAt₆ octahedron, angles 81 to 108°]", "At1": "2 Nb at 2.84 Å (72° apart)", "At2": "2 Nb at 3.04 Å (99° apart)", "At3": "1 Nb at 2.82 Å"}, "lowest_mixture_of_other_formulas": [{"formula": "NbAt5", "space_group": "C2/m", "share_of_atoms": 0.686, "formation_energy_eV_per_atom": -0.284, "structure_is_by_analogy": true}, {"formula": "Nb3At8", "space_group": "R-3m", "share_of_atoms": 0.314, "formation_energy_eV_per_atom": -0.379, "structure_is_by_analogy": true}], "energy_above_that_mixture_meV_per_atom": 0}, "structure": {"cell": {"a": 13.57, "b": 7.932, "c": 9.636, "beta": 131.51}, "sites": [["Nb", "4g", 0, 0.209, 0], ["At", "4i", 0.2243, 0, 0.1761], ["At", "4i", 0.3073, 0, 0.8461], ["At", "8j", 0.0388, 0.2444, 0.324]], "relaxed_in": "r²SCAN+rVV10", "before_relaxation": {"source": "a guess, made by putting other elements into another crystal's structure, with its cell estimated from like compounds, by learned potentials and a fit to DFT's volumes", "space_group": "C2/m", "cell": {"a": 14.318, "b": 7.719, "c": 10.095, "beta": 131.68}, "sites": [["Nb", "4g", 0, 0.2067, 0], ["At", "4i", 0.225, 0, 0.1951], ["At", "4i", 0.3159, 0, 0.8422], ["At", "8j", 0.023, 0.2428, 0.3064]]}}, "notes_on_the_results": {"notes": ["One compound that might be among its lowest competing phases, Nb₆At₁₁ (structure by analogy, space group Pccn, with 68 atoms in its primitive cell), went uncalculated, so the energy above the hull may be too low.", "With a gap as narrow as this crystal's, r²SCAN+rVV10 can put the wrong valley lowest, as it does in Ge.", "The strongest bonds, judged by their lengths, form chains, and the shortest contact between those is At–At at 4.02 Å.", "The formation energy is relative to bcc Nb and solid At₂ (a calculated form, as the solid has never been made).", "Another structure of this formula, one built by analogy in space group P-1, lies 4 meV per atom below the crystal, which counts as a tie, and its volume is about 5% larger.", "The relaxed crystal is itself among the listed phases, one built by analogy with a form of NbBr₄.", "No moments survive from a start with parallel spins. The first, coarse run had moments, which died in the relaxation.", "The band gap is indirect, from a point near k = (0.19, 0, −0.33) to a point near k = (0.09, 0, −0.09). At their nearest, the two edges' k-points lie 0.18 Å⁻¹ apart. The least direct gap lies at a point near k = (0.17, 0, −0.18). Here k is in the reciprocal axes of the conventional cell.", "With spin–orbit coupling it has no gap, as the valence and conduction bands overlap by at least 0.16 eV.", "In r²SCAN+rVV10, a gap as narrow as this crystal's is often half the real one, or less."]}, "run_times": {"relaxation_and_ground_state": ["The learned potential PET-MAD, first guess at the structure, which DFT may not use (10 atoms): 12 s on 4 vCPUs (AMD EPYC).", "Our DFT code, r²SCAN+rVV10 single point, 4 runs (10 atoms): from 36 s (32 k-points) to 2.7 min (3×3×3 k-mesh, spin-polarised) on 4 vCPUs (Intel Xeon), summing to 5.6 min.", "Our DFT code, r²SCAN+rVV10 single point (10 atoms, 128 k-points): 23 s on 16 vCPUs (Intel Xeon).", "Our DFT code, r²SCAN+rVV10 relaxation, unconverged (10 atoms, 96 k-points, spin-polarised, 31 steps): 18 min on 16 vCPUs (Intel Xeon).", "Our DFT code, r²SCAN+rVV10 relaxation, 3 runs (10 atoms, 100 k-points): from 96 s (4 steps) to 2.3 min (spin-polarised, 2 steps) on 16 vCPUs (Intel Xeon), summing to 6.2 min.", "Our DFT code, r²SCAN+rVV10 single point with band energies, 3 runs (10 atoms, 4×4×4 k-mesh): from 26 s (bands at 22 k-points) to 38 s (bands at 116 k-points) on 16 vCPUs (Intel Xeon), summing to 95 s.", "Our DFT code, r²SCAN+rVV10 single point with band energies (10 atoms, 4×4×4 k-mesh, bands at 11 k-points): 79 s on 4 vCPUs (Intel Xeon).", "Our DFT code, r²SCAN+rVV10+SOC single point with band energies (10 atoms, 32 k-points, bands at 12 k-points): 77 s on 16 vCPUs (AMD EPYC).", "Our DFT code, r²SCAN+rVV10+SOC single point with density of states (10 atoms, 45 k-points, 360-point k-mesh for the density of states): 7.4 min on 16 vCPUs (Intel Xeon).", "Together these used 9.8 vCPU-hours."]}}